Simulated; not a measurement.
{"formula": "FePd6Te", "space_group": "P4/mmm", "property": "Bader charges", "method": {"name": "r²SCAN, with Bader's analysis of the density", "program": "our DFT code", "known_error": "In our tests on over 100 crystals, our DFT code's and VASP's mean charges of an element differed by 0.01 e in the median, and by about 0.3 e at most, in perchlorates, where our DFT code's match a calculation with all the electrons."}, "notes": ["Sites are numbered by element in the order of the structure's list, and are given only where an element's atoms differ by 0.05 e or more.", "A Bader charge is not an oxidation state: in a salt it's usually smaller, and in an alloy it also counts how the atoms share the space.", "Our own script averages the atoms' charges, and gives any maximum of the density on a bond between two like atoms of a non-metal or metalloid to those atoms.", "Electrons between the atoms, as in an electride, count as an atom's unless the density has a maximum there.", "The values leave out spin–orbit coupling.", "The remaining notes are on the crystal's structure and ground state.", "r²SCAN can give a metal moments that are too large, or that the real one lacks, and can choose the wrong order."], "structure": {"cell": {"a": 3.962, "c": 7.926}, "sites": [["Fe", "1a", 0, 0, 0], ["Pd", "1c", 0.5, 0.5, 0], ["Pd", "1d", 0.5, 0.5, 0.5], ["Pd", "4i", 0, 0.5, 0.2339], ["Te", "1b", 0, 0, 0.5]], "relaxed_in": "r²SCAN", "starting_structure": "a calculated one from the Alexandria database"}, "values": {"mean_charges_e": {"Fe": 0.86, "Pd": -0.19, "Te": 0.31}, "charges_of_unlike_sites_e": {"Pd1": -0.22, "Pd2": -0.13, "Pd3": -0.2}, "mean_basin_volumes_Å3": {"Fe": 10.9, "Pd": 15.7, "Te": 19.1}}, "ground_state": {"method": "r²SCAN", "program": "our DFT code", "energy_above_hull_meV_per_atom": 58, "magnetic_order": "ferromagnetic"}, "run_times": {"this_property": ["Our DFT code, r²SCAN single point with Bader charges (8 atoms, 784 k-points, spin-polarised): 92 s on 4 vCPUs (AMD EPYC)."]}}